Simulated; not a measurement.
{"formula": "CaY3Mn4Si4", "space_group": "P4mm", "property": "altermagnetism and spin splitting", "method": {"name": "r²SCAN", "program": "The DFT code and BoltzTraP2 26.3.1", "known_error": "Its classing of a given order agreed with a second analysis for all 137 antiferromagnets in our tests, and r²SCAN overstated the largest splitting by 40% in the one metal that we set against photoemission (Yang et al., arXiv:2405.12575)."}, "notes": ["These values belong to the calculated collinear order, which may well not be the real one, and another order would have others.", "The remaining notes are on the crystal's structure and ground state.", "r²SCAN can give a metal moments that are too large, or that the real one lacks, and can choose the wrong order.", "r²SCAN's large moments on Mn made several metals' volumes over 5% too large in our tests."], "values": {"is_altermagnet": true, "largest_spin_moment_within_a_sphere_μB": 3.62, "wave_type": "d", "mean_splitting_in_the_top_1_eV_of_filled_states_eV": 0.054, "mean_splitting_in_the_bottom_1_eV_of_empty_states_eV": 0.094, "largest_splitting_in_those_filled_states_eV": 0.319, "largest_spin_polarisation_of_a_current_percent": 27, "is_clearly_below_other_sorts_of_order": null, "best_other_order_less_best_altermagnet_meV_per_magnetic_atom": 11}, "structure": {"cell": {"a": 4.051, "c": 14.335}, "sites": [["Ca", "1a", 0, 0, 0], ["Y", "1a", 0, 0, 0.503], ["Y", "1b", 0.5, 0.5, 0.1612], ["Y", "1b", 0.5, 0.5, 0.6568], ["Mn", "2c", 0.5, 0, 0.331], ["Mn", "2c", 0.5, 0, 0.8283], ["Si", "1a", 0, 0, 0.2217], ["Si", "1a", 0, 0, 0.7179], ["Si", "1b", 0.5, 0.5, 0.4405], ["Si", "1b", 0.5, 0.5, 0.935]], "relaxed_in": "r²SCAN", "starting_structure": "a calculated one, made by putting other elements into a structure from the Materials Project or the Crystallography Open Database and relaxing it with the learned potential PET-OMat"}, "ground_state": {"method": "r²SCAN", "program": "dft", "energy_above_hull_meV_per_atom": 22, "magnetic_order": "antiferromagnetic"}, "notes_on_the_results": {"notes": ["In the calculated order, spins are opposed in all of the Mn1–Mn1 pairs at 2.86 Å and in all of the Mn2–Mn2 pairs at 2.86 Å. An element's sites are numbered as they come in the structure. The real crystal's pattern can be another.", "It is an altermagnet, of d-wave type. No translation or inversion takes one spin's atoms to the other's, but a fourfold rotation does. So the two spins' bands are split, with a sign that changes across two surfaces through Γ. Of the orders that were searched, the best that isn't an altermagnet lies 11 meV per Mn higher. The two oppose about the same shares of the near pairs of spins, so a list of orders by those shares may show them as one. An order that alternates from cell to cell is no altermagnet. For each of the 5 distinct ways to double the cell, the one that is most like this order was also run, with no atom moved from this order's own relaxed structure. The lowest of those, which alternates across the (001) planes, lies 14 meV per Mn higher. The energy that is given for the best other order counts the lowest of the doubled cells too.", "The splittings leave out spin–orbit coupling, and are between each band and the same band of the other spin at its k-point. A mean splitting is over a mesh of 1,009 k-points that is skewed to keep off the planes where symmetry allows no splitting. The largest splitting found in the top 1 eV of the filled states is 0.32 eV, between −0.08 and +0.24 eV from the Fermi level, at R. Bands are paired in order of energy, which understates a splitting where they cross. By BoltzTraP2, at 300 K and with one relaxation time for both spins, a current is polarised by up to 27%, one way along [0 1 0] and the other way along [1 0 0]."]}, "run_times": {"this_property": ["r²SCAN single point with band energies (12 atoms, 392 k-points, bands at 504 k-points, spin-polarised): 73 s on 16 vCPUs (AMD EPYC).", "BoltzTraP2, band interpolation and Boltzmann transport for one spin (12 atoms, 9 bands, 170 irreducible k-points): 2 s on 16 vCPUs (Intel Xeon).", "r²SCAN single point, 6 runs (spin-polarised): from 20 s (12 atoms, 256 k-points) to 75 s (24 atoms, 128 k-points) on 16 vCPUs (AMD EPYC), summing to 5.2 min.", "Together these used 1.7 vCPU-hours."]}}